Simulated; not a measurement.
{"formula": "Bi2Ge3S6", "space_group": "C2/m", "property": "Bader charges", "method": {"name": "r²SCAN, with Bader's analysis of the density", "program": "our DFT code", "known_error": "In our tests on over 100 crystals, our DFT code's and VASP's mean charges of an element differed by 0.01 e in the median, and by about 0.3 e at most, in perchlorates, where our DFT code's match a calculation with all the electrons."}, "notes": ["Sites are numbered by element in the order of the structure's list, and are given only where an element's atoms differ by 0.05 e or more.", "A Bader charge is not an oxidation state: in a salt it's usually smaller, and in an alloy it also counts how the atoms share the space.", "Our own script averages the atoms' charges, and gives any maximum of the density on a bond between two like atoms of a non-metal or metalloid to those atoms.", "The values leave out spin–orbit coupling.", "The remaining notes are on the crystal's structure and ground state.", "The ground state's two gaps alone don't show whether spin–orbit coupling has inverted the bands.", "Without spin–orbit coupling, the gap in r²SCAN of a compound of Pb, Bi or Po can be far wider than the real one, as it is in PbTe and Bi₂Te₃.", "With spin–orbit coupling a gap in r²SCAN is usually too narrow, unless the bands are inverted, so it needn't be nearer the real one than the gap without."], "values": {"mean_charges_e": {"Bi": 1.33, "Ge": 0.89, "S": -0.89}, "charges_of_unlike_sites_e": {"Ge1": 0.9, "Ge2": 0.91, "Ge3": 0.86, "S1": -0.99, "S2": -0.97, "S3": -0.83, "S4": -0.94, "S5": -0.91, "S6": -0.81, "S7": -0.84}, "mean_basin_volumes_Å3": {"Bi": 22.4, "Ge": 20.1, "S": 26.9}}, "structure": {"cell": {"a": 13.635, "b": 3.889, "c": 20.091, "beta": 91.48}, "sites": [["Bi", "4i", 0.1112, 0, 0.3773], ["Bi", "4i", 0.3577, 0, 0.0502], ["Ge", "4i", 0.0734, 0, 0.1273], ["Ge", "4i", 0.2113, 0, 0.7411], ["Ge", "4i", 0.3851, 0, 0.4411], ["S", "2a", 0, 0, 0], ["S", "2c", 0, 0, 0.5], ["S", "4i", 0.1702, 0, 0.2505], ["S", "4i", 0.2244, 0, 0.6186], ["S", "4i", 0.2635, 0, 0.9087], ["S", "4i", 0.4813, 0, 0.343], ["S", "4i", 0.4697, 0, 0.1617]], "relaxed_in": "r²SCAN", "starting_structure": "a guess, made by putting other elements into another crystal's structure, and relaxing or resizing it with learned potentials"}, "ground_state": {"method": "r²SCAN", "program": "our DFT code", "energy_above_hull_meV_per_atom": 99, "magnetic_order": "none"}, "run_times": {"this_property": ["Our DFT code, r²SCAN single point with Bader charges (22 atoms, 80 k-points): 14 s on 16 vCPUs (AMD EPYC)."]}}